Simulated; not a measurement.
{"formula": "SrAl2GeO6", "space_group": "C2/c", "property": "point defect", "of": {"defect": "interstitial H"}, "method": {"name": "HSE06 supercell at one k-point, with the atoms held where r²SCAN left them after a search in PBEsol, and corrected for its size", "program": "VASP 6.6.1, with our DFT code for the band gap and the permittivities, and pydefect 0.10.1 for the correction"}, "notes": ["Charges from +1 to −1 were calculated, in a supercell of 80 atoms whose images lie 10.2 Å apart. There, at one mean-value k-point, away from Γ, VASP relaxed eleven defect structures with PBEsol, and then, with r²SCAN, the best at each charge that the defect held. A relaxation stops, often at its first step in the second functional, once it is predicted to gain under 4 meV more in the first or 8 meV in the second, and that gain is counted. One that runs out of steps may have up to 50 meV left. The size correction (after Kumagai and Oba) uses a static permittivity of 6.3 to 8.3 by axis.", "Only its likeliest places were calculated, so a lower one may have been missed. Only the nearest neighbours are listed, so longer bonds may be left out.", "The remaining notes are on the crystal's structure and ground state.", "The gap in r²SCAN is typically 20 to 30% too narrow, by our tests."], "caution": "Some of these results are doubtful; see the notes after them.", "values": {"host_band_gap_eV": 5.61, "stable_charges": [1, -1], "transition_levels": [{"charges": "+1/-1", "above_valence_band_eV": 4.22, "below_conduction_band_eV": 1.39}]}, "structure": {"cell": {"a": 9.625, "b": 10.931, "c": 5.618, "beta": 110.07}, "sites": [["Sr", "4e", 0, 0.1542, 0.25], ["Al", "8f", 0.2362, 0.08, 0.8419], ["Ge", "4e", 0, 0.6947, 0.25], ["O", "8f", 0.0779, 0.3739, 0.0439], ["O", "8f", 0.1354, 0.2117, 0.698], ["O", "8f", 0.179, 0.0229, 0.0849]], "relaxed_in": "r²SCAN", "starting_structure": "a calculated one from the Alexandria database"}, "ground_state": {"method": "r²SCAN", "program": "our DFT code", "energy_above_hull_meV_per_atom": 60, "magnetic_order": "none"}, "notes_on_the_results": {"notes": ["VASP then ran HSE06 on four of the defect's structures and on the perfect cell, with the atoms held. Those are the states that were stable in r²SCAN or might become so, and the hybrid hasn't tested any other charge. The valence-band top is the perfect cell's highest level, moved by r²SCAN's step from its k-point to the true top, and the gap of 5.6 eV is HSE06's by our DFT code.", "As the Fermi level rises through the gap, the defect's charge goes from +1 to −1. (+1/−1) lies 4.22 eV above the valence-band top and 1.39 eV below the conduction-band bottom. It takes more than one electron at once (negative U), and there the charge 0 lies 0.36 eV higher.", "Counting from the valence-band top, the study from r²SCAN's energies, in the same gap, has (+1/0) at 3.68 eV; (0/−1) unsettled at 4.63 eV. That study's energy at a charge of 0 isn't plain r²SCAN's, whose self-interaction tends to spread a carrier. The trapped electron's energy is taken from its orbital, as calculated in the same structure without that carrier. Not all of that study's levels are settled.", "At a charge of +1, it has 2 O at 1.17 to 1.27 Å. At a charge of −1, it has 1 O at 0.98 Å, and one O atom has moved 1.3 Å off its site.", "With self-interaction taken out, the study in r²SCAN traps an electron 1.93 eV from the conduction-band bottom, at a charge of 0. Methods can differ by half an eV or more on such a carrier, even on one structure.", "In r²SCAN the lowest state at a charge of −1 came from the proton's own structure, and lies 0.11 eV below the best from the other starting structures.", "HSE06 often makes so wide a gap too narrow, by a few tenths of an eV or, in the widest, by over 2 eV, so levels may lie further from one edge or both than is given, and one just inside the true gap may be missed."], "on_the_method": {"known_error": "This sort of defect wasn't checked systematically, but donors' levels deeper than 0.1 eV were 0.3 eV from measured ones on average, and anion vacancies' 0.5 eV."}}, "run_times": {"this_property": ["Our DFT code, r²SCAN single point (20 atoms, 36 k-points): 25 s on 4 vCPUs (Intel Xeon).", "Our DFT code, HSE06 single point (20 atoms, 24 k-points): 62 s on 16 vCPUs (Intel Xeon).", "Our DFT code, r²SCAN single point with band energies (20 atoms, 75 k-points, bands at 4 k-points): 32 s on 4 vCPUs (Intel Xeon).", "Our DFT code, r²SCAN DFPT Γ-point phonons, permittivity and Born charges with their ground state (20 atoms, 36 k-points, further k-points of its own for the field's response): 82 s on 16 vCPUs (Intel Xeon).", "pydefect, finite-size charge corrections, 20 runs: 2 to 3 s each on 4 vCPUs (AMD EPYC), summing to 48 s.", "Its runs, timed or not, include those on the perfect crystal, and the semilocal search for the defect's structures."]}}